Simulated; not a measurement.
{"formula": "KAuI3", "space_group": "P2_1/c", "property": "effective masses", "method": {"name": "r²SCAN+rVV10 without spin–orbit coupling or phonons, as the bare bands' conductivity masses, averaged over each edge's carriers at 300 K", "program": "The DFT code and BoltzTraP2 26.3.1", "known_error": "We have no test on the edges of a gap that may lie between d levels, whose masses depend strongly on the functional."}, "notes": ["A carrier's mass is the harmonic mean over directions.", "The distance to the next band is the least at one k-point, among the states within 0.1 eV of the edge.", "Spin–orbit coupling on its heavy atoms can change the masses markedly.", "Coordinates of k are in the reciprocal axes of the conventional cell.", "The remaining notes are on the crystal's structure and ground state.", "With spin–orbit coupling a gap in r²SCAN+rVV10 is usually too narrow, so it needn't be nearer the real one than the gap without."], "caution": "The crystal's structure or ground state is in some doubt; see the notes after the results.", "structure": {"cell": {"a": 7.21, "b": 9.223, "c": 13.243, "beta": 121}, "sites": [["K", "4e", 0.1865, 0.1176, 0.7482], ["Au", "2a", 0, 0, 0], ["Au", "2d", 0.5, 0, 0.5], ["I", "4e", 0.1655, 0.1628, 0.4658], ["I", "4e", 0.2641, 0.6555, 0.4644], ["I", "4e", 0.3422, 0.5067, 0.7652]], "relaxed_in": "r²SCAN+rVV10", "starting_structure": "a measured one from the Crystallography Open Database"}, "values": {"electron_mass_mₑ": 0.32, "electron_masses_by_direction_mₑ": {"at 2° from the normal to the ab plane": 0.13, "at 2° from a": 0.99, "along b": 1.5}, "electron_density_of_states_mass_mₑ": 1.1, "effective_density_of_conduction_states_at_300_K_per_cm3": 3e+19, "conduction_bottom_at": "zone-boundary point k = (0.5, 0, 0)", "distance_to_the_next_conduction_band_eV": 0.0, "hole_mass_mₑ": 0.51, "hole_masses_by_direction_mₑ": {"at 2° from the normal to the ab plane": 0.18, "along b": 3.3, "at 2° from a": 5.1}, "hole_density_of_states_mass_mₑ": 4.1, "effective_density_of_valence_states_at_300_K_per_cm3": 2.1e+20, "valence_top_at": "near k = (0.32, 0.24, 0.18)", "distance_to_the_next_valence_band_eV": 0.0}, "ground_state": {"method": "r²SCAN+rVV10", "program": "dft", "energy_above_hull_meV_per_atom": 0, "magnetic_order": "none"}, "notes_on_the_results": {"notes": ["The remaining notes are on the crystal's structure and ground state.", "The ground state's band edges weren't searched for again with spin–orbit coupling, so its gap with that may be too wide.", "In our tests on compounds of Rh, Ir, Pd, Pt or Au with oxygen or a halogen, so narrow a gap in r²SCAN+rVV10 was typically 45 to 65% narrower than HSE06's, which may itself be too wide."]}, "run_times": {"this_property": ["r²SCAN+rVV10 single point with band energies, 7 runs (20 atoms, 36 k-points): from 14 s (bands at 1 k-point) to 1.8 min (bands at 320 k-points) on 16 vCPUs (AMD EPYC), summing to 7.6 min.", "BoltzTraP2, band interpolation and Boltzmann transport (20 atoms, 6 bands, 692 irreducible k-points): 11 s on 4 vCPUs (Intel Xeon).", "Together these used 2.0 vCPU-hours."]}}